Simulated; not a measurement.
{"formula": "YCrF5", "space_group": "P2_1/c", "property": "Bader charges", "method": {"name": "r²SCAN+U (U = 1 eV on Cr), with Bader's analysis of the density", "program": "our DFT code", "known_error": "In our tests on over 100 crystals, our DFT code's and VASP's mean charges of an element differed by 0.01 e in the median, and by about 0.3 e at most, in perchlorates, where our DFT code's match a calculation with all the electrons."}, "notes": ["A Bader charge is not an oxidation state: in a salt it's usually smaller, and in an alloy it also counts how the atoms share the space.", "Our own script averages the atoms' charges, and gives any maximum of the density on a bond between two like atoms of a non-metal or metalloid to those atoms.", "The remaining notes are on the crystal's structure and ground state.", "In our tests on five chlorides and bromides, the gap in r²SCAN with a U was up to 1.5 eV too narrow. We have tested no fluoride, whose gap may be several eV too narrow.", "r²SCAN+U can choose the wrong magnetic order, or give one to a crystal that really has none."], "caution": "The crystal's structure or ground state is in some doubt; see the notes after the results.", "structure": {"cell": {"a": 5.675, "b": 10.336, "c": 8.46, "beta": 105.04}, "sites": [["Y", "4e", 0.0722, 0.2406, 0.3591], ["Cr", "4e", 0.4948, 0.5043, 0.7056], ["F", "4e", 0.1072, 0.2023, 0.6166], ["F", "4e", 0.2079, 0.6001, 0.2343], ["F", "4e", 0.2072, 0.6159, 0.6515], ["F", "4e", 0.35, 0.0989, 0.3503], ["F", "4e", 0.3565, 0.1096, 0.9416]], "relaxed_in": "r²SCAN+U (U = 1 eV on Cr)", "starting_structure": "a calculated one from the Alexandria database"}, "values": {"mean_charges_e": {"Y": 2.42, "Cr": 1.59, "F": -0.8}, "mean_basin_volumes_Å3": {"Y": 12.6, "Cr": 13.1, "F": 17.5}}, "ground_state": {"method": "r²SCAN+U", "program": "our DFT code", "energy_above_hull_meV_per_atom": 94, "magnetic_order": "ferromagnetic", "kind_of_order_is_decided_in_this_method": false}, "notes_on_the_results": {"notes": ["The basins leave out 6% of the cell, where the density is under 0.001 electrons per bohr³.", "The remaining notes are on the crystal's structure and ground state.", "The lowest calculated mixture of competing phases rests on the fitted energy of Cr, with which that metal's compounds are usually off by 0.1 eV for each of its atoms, and seldom by over 0.3. Alloys and other metal-rich compounds of Cr are left out in r²SCAN+U, and one of them might lower the mixture.", "The magnetic order is undecided, since the lowest states are too close to rank with confidence.", "The gap depends on the order: in r²SCAN+U and on the same k-points, another state, with opposed spins and no net moment, has a gap that is 0.15 eV wider."]}, "run_times": {"this_property": ["Our DFT code, r²SCAN+U single point with Bader charges (28 atoms, 90 k-points, spin-polarised): 61 s on 16 vCPUs (AMD EPYC)."]}}